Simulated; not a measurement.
{"formula": "MgCdSe2", "space_group": "P-4m2", "property": "self-trapping of a carrier as a small polaron", "of": {"carrier": "electron"}, "method": {"name": "r²SCAN+rVV10 supercell at one k-point, searched from several distortions in PBEsol, with the carrier's self-interaction avoided by taking its energy from an orbital of the distorted, neutral cell and its forces from a run with a twentieth of it", "program": "VASP 6.6.1, with our DFT code for the permittivities", "known_error": "In 34 cases in oxides and halides, of which only three were free holes, it agreed with measurement on whether a carrier traps itself."}, "notes": ["A starting distortion around a single atom was calculated for Cd, and for no other element.", "The remaining notes are on the crystal's structure and ground state.", "The gap in r²SCAN+rVV10 is typically 20 to 30% too narrow, by our tests."], "structure": {"cell": {"a": 4.259, "c": 5.991}, "sites": [["Mg", "1a", 0, 0, 0], ["Cd", "1c", 0.5, 0.5, 0.5], ["Se", "2g", 0, 0.5, 0.2388]], "relaxed_in": "r²SCAN+rVV10", "starting_structure": "a calculated one, made by putting other elements into a structure from the Materials Project or the Crystallography Open Database and relaxing it with the learned potential PET-OMat"}, "values": {"trapping_energy_eV": 0.0}, "ground_state": {"method": "r²SCAN+rVV10", "program": "our DFT code", "energy_above_hull_meV_per_atom": 14, "magnetic_order": "none"}, "notes_on_the_results": {"notes": ["The supercell has 48 atoms, and its images lie 11.3 Å apart. In that cell, at one k-point, VASP relaxed two starting distortions with PBEsol, in which none bound the electron, and then the likeliest of them with r²SCAN+rVV10. In r²SCAN+rVV10, at that k-point, the undistorted cell's lowest empty orbital is 62% on Se and 33% on Cd, counting only what lies within spheres about the atoms, which would miss much of it if it is s-like.", "No self-trapped electron was found. From the likeliest starting structure it spread through the cell in both functionals, even when the forces that it exerts on the atoms were artificially increased. So the trapping energy is given as 0. A large polaron, wider than the cell, isn't ruled out."]}, "run_times": {"this_property": ["Our DFT code, r²SCAN single point, 2 runs (4 atoms): 3 s (96 k-points) and 7 s (360 k-points) on 4 vCPUs (Intel Xeon).", "Our DFT code, r²SCAN single point with band energies, 2 runs (4 atoms, 96 k-points): 4 s (bands at 3 k-points) and 7 s (bands at 78 k-points) on 4 vCPUs (Intel Xeon).", "Our DFT code, r²SCAN DFPT Γ-point phonons, permittivity and Born charges with their ground state (4 atoms, 150 k-points, 600-point k-mesh for the field's response in a reduced basis): 3.1 min on 4 vCPUs (Intel Xeon).", "pydefect, finite-size charge corrections: 2 s on 4 vCPUs (AMD EPYC)."]}}